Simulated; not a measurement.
{"formula": "CoIr3", "space_group": "I4/mmm", "property": "relaxed structure and formation energy", "method": {"name": "r²SCAN", "program": "dft", "known_error": "On magnetic metals in our tests, it missed measured formation enthalpies by 0.08 eV per atom and volumes by 2% on average. Its competing phases and elements may have used one too. Put on one zero, their energies agreed within 0.13 meV per atom in nine of ten, but about one magnetic run in fifty ended in another state."}, "notes": ["A learned potential took the relaxation's first steps, and DFT finished it. No distortion of lower symmetry was looked for, except any that an order of spins or orbitals brings, so the crystal may be unstable against one.", "The values with spin–orbit coupling rest on a further run, with no atom moved and the spins started along c. All the others leave it out.", "The hull is built from a list of measured and predicted phases of these elements, in the same method. Most of those were relaxed by a learned potential and then loosely by DFT, which in a few left the potential's cell as it was.", "In our tests the cohesive energies of 22 transition metals missed by 0.4 eV per atom on average, and a compound carries its elements' errors in proportion.", "The states at the Fermi level are averaged over about 0.1 eV.", "A label such as Ir1 counts that element's sites, in the structure's order.", "The formation energy is relative to ferromagnetic fcc Co (lower in r²SCAN than its usual form) and fcc Ir.", "r²SCAN puts the magnetic metals Cr, Fe and Co too low in energy beside many of their compounds, so one that has been made can seem unstable, most of all where that element is among its competing phases. In our tests, the formation energies of CoSb, Co₂P, Zr₂Co, HfCo₂, FeGe, FeSi and Cr₃Si lay about 0.1 to 0.2 eV per atom above measured ones, but those of Pt's alloys with Cr or Fe (CrPt₃, FePt, FePt₃ and Fe₃Pt) lay about as far below.", "A non-collinear magnetic order, of which none was calculated, may be lower.", "r²SCAN can give a metal moments that are too large, or that the real one lacks, and can choose the wrong order."], "caution": "Some of these results are doubtful; see the notes after them.", "structure": {"cell": {"a": 3.804, "c": 7.494}, "sites": [["Co", "2a", 0, 0, 0], ["Ir", "2b", 0, 0, 0.5], ["Ir", "4d", 0, 0.5, 0.25]], "relaxed_in": "r²SCAN", "before_relaxation": {"source": "a calculated one from the Alexandria database", "space_group": "I4/mmm", "cell": {"a": 3.804, "c": 7.585}, "sites": [["Co", "2a", 0, 0, 0], ["Ir", "2b", 0, 0, 0.5], ["Ir", "4d", 0, 0.5, 0.25]]}}, "values": {"formation_energy_eV_per_atom": 0.003, "energy_above_hull_meV_per_atom": 3, "cohesive_energy_eV_per_atom": 6.52, "band_gap_eV": 0.0, "states_at_fermi_level_per_eV_per_atom": 0.73, "unenhanced_sommerfeld_coefficient_mJ_per_K2_per_mol_of_atoms": 1.71, "density_g_per_cm3": 19.46, "volume_Å3_per_atom": 13.56, "magnetic_order": "ferromagnetic", "kind_of_order_is_decided_in_this_method": true, "net_moment_μB_per_formula_unit": 2.64, "formation_energy_with_spin_orbit_eV_per_atom": 0.0, "band_gap_with_spin_orbit_eV": 0.0, "states_at_fermi_level_with_spin_orbit_per_eV_per_atom": 0.76, "dimensions_of_bonding": 3, "is_polar": false, "nearest_neighbours_Å": {"Co–Ir": 2.67, "Ir–Ir": 2.67}, "neighbours": {"Co": "12 Ir (8 at 2.67 and 4 at 2.69 Å) [cuboctahedron]", "Ir1": "8 Ir at 2.67 Å and 4 Co at 2.69 Å [cuboctahedron]", "Ir2": "4 Co at 2.67 Å and 8 Ir (4 at 2.67 and 4 at 2.69 Å) [cuboctahedron]"}, "shortest_distances_of_other_pairs_Å": {"Co–Co": 3.8}, "lowest_mixture_of_other_formulas": [{"formula": "Ir", "share_of_atoms": 0.75}, {"formula": "Co", "share_of_atoms": 0.25}], "energy_above_that_mixture_meV_per_atom": 3}, "notes_on_the_results": {"notes": ["Learned potentials relaxed some other structures of this formula and put them higher, and DFT didn't calculate them, so one may still be lower. The nearest are in space groups P6_3/mmc and Pm-3m, and are estimated to lie about 30 and 30 meV per atom higher.", "The relaxed crystal is itself among the listed phases, one built by analogy with a form of NiIr₃."]}, "run_times": {"relaxation_and_ground_state": ["The learned potential PET-OMat, first guess at the structure, which DFT may not use (4 atoms): 10 s on 4 vCPUs (AMD EPYC).", "r²SCAN single point, 12 runs: from 3 s (4 atoms, 800 k-points, light settings) to 2.2 min (8 atoms, 2,400 k-points, spin-polarised) on 4 vCPUs (Intel Xeon), summing to 5.4 min.", "r²SCAN single point, 2 runs (16 atoms, spin-polarised): 14 s (256 k-points, light settings) and 2.0 min (1,200 k-points) on 16 vCPUs.", "r²SCAN relaxation, 4 runs (spin-polarised): from 19 s (4 atoms, 800 k-points, 7 steps) to 96 s (16 atoms, 200 k-points, 5 steps) on 4 vCPUs, summing to 3.8 min.", "r²SCAN relaxation (8 atoms, 400 k-points, spin-polarised, 5 steps): 4 s on one H100 GPU.", "r²SCAN single point with band energies (4 atoms, 4,800 k-points, bands at 301 k-points, spin-polarised): 53 s on 4 vCPUs (Intel Xeon Platinum 8488C).", "r²SCAN single point with density of states (4 atoms, 15×15×15 k-mesh, spin-polarised): 9 s on 16 vCPUs (AMD EPYC).", "r²SCAN+SOC single point with density of states, with its SCF unconverged (4 atoms, 15×15×15 k-mesh): 19 min on 4 vCPUs (Intel Xeon Platinum 8488C).", "r²SCAN+SOC single point with density of states (4 atoms, 15×15×15 k-mesh): 4.6 min on 16 vCPUs (Intel Xeon).", "Together these used 3.8 vCPU-hours and 4 s of an H100."]}}